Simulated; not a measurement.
{"material": "amorphous SiO₂/largely crystalline HfO₂ with an oxide layer of 50% V and 50% Zr", "family": "dipole layers between amorphous silica and largely crystalline hafnia", "design": {"dopant": "V", "codopant": "Zr", "share": 50}, "added_cations_1e14_per_cm2": {"V": 3.63, "Zr": 3.63}, "method": "Learned potentials made this structure. NEP89 quenched the two films, and PET-MAD relaxed them, and then, with every mass set to 25 u, melted the middle of the stack at 5000 K, held it at 3200 K for 4.5 ps, cooled it to 1400 K in 9 ps and then to 100 K, and relaxed it. r²SCAN at 500 eV (PAW, Γ point, dipole correction) then relaxed it for up to 12 steps, towards 0.12 eV/Å. Atoms tagged 0 stayed where the potentials put them, and those tagged 2 moved as one body. The undoped stacks' and crystalline oxides' values were calculated beforehand in the DFT code, with the same PAW files. A threshold shift is the vacuum step of a blank, which is the same stack with a layer of HfO₂, less this stack's.", "check_against_measurements": "This method missed its check: for six elements, differences between mean shifts were 0.32 V off, where 0.25 was allowed and predicting no change gives 0.44. That supports a large change's direction, and not its size. The other quantities are unchecked. No measured shift was compared for V. No measured shift was compared for Zr.", "limits": "There is no silicon channel, gate metal or fixed charge, and the layer was put at the interface by hand. The potentials have no explicit long-range electrostatics. PET-MAD's energies favour large dipoles more than r²SCAN's do, so it probably exaggerates differences between layers. The slab's free faces can set its gap. The melt's height is fixed by an assumed volume for each oxide, which the added thickness mostly repeats.", "note": "This is one small glass. Its step scatters from glass to glass by 0.6 to 1.2 V, depending on the layer, so only the mean of many is a prediction. A state's shares are as the DFT code divides it among the atoms, and another division would give other shares.", "zero_of_the_shifts": "The blank only adds HfO₂ to HfO₂, which should shift nothing, yet its vacuum step lies 0.26 ± 0.05 V from that of the stack with no layer, for an unknown cause. So the zero of these shifts is unsure by about that much, and those from the blank were mostly more negative than the measured ones. This layer's mean shift is negative from the blank and positive from the stack with no layer, so the calculation doesn't show which way it moves a threshold.", "threshold_shift_of_all_cells_V": {"mean": -0.211, "standard_error": 0.069, "cells": 127, "mean_from_the_stack_with_no_layer": 0.052}, "r2SCAN": {"vacuum_step_hafnia_less_silica_eV": -0.679, "slab_gap_eV": 1.489, "highest_filled_state_shares": {"O": 0.95, "Si": 0.0, "Hf": 0.05, "Zr": 0.0, "V": 0.0}, "lowest_empty_state_shares": {"O": 0.24, "Si": 0.0, "Hf": 0.03, "Zr": 0.0, "V": 0.73}, "threshold_shift_V": -0.822, "largest_force_left_eV_per_angstrom": 0.48, "dopants": {"V": {"effective_coordination_number": 4.15, "oxygen_bond_angstrom": 1.74, "share_of_its_oxygens_on_Si": 0.12, "share_of_its_oxygens_on_Hf": 0.59}, "Zr": {"effective_coordination_number": 4.79, "oxygen_bond_angstrom": 2.051, "share_of_its_oxygens_on_Si": 0.32, "share_of_its_oxygens_on_Hf": 0.55}}, "Si_O_Si_bridges": 42, "oxygens_on_one_Si": 12, "O_O_bonds": 0}, "structure_from_the_learned_potentials": {"cell_angstrom": [10.5, 10.5, 30.0], "elements": "O Si O O O O Si O O O Si O O O Si O O Si O Si O Si O O O Si O Si Si O Si Si O O O O Si O O O O O Si O O O O O Si Si Si Si O O O O O O O O Si O O Si Si Si O O Si O Si O O Hf O Hf Hf Hf Hf O Hf O Hf Hf O O Hf O Hf O Hf O Hf O O Hf O O O Hf O Hf O O O O O O O O O O Hf O O O O O O O O O O O Hf Hf Hf O Hf O O Hf O O O O Hf O Hf O Hf O O O O O Zr O O O O O Zr Zr O O O O O V V Zr V O O O O O V O", "tags": "01010000100110100100010101110100001000111101111011010101101111101001001111221122122112121211222211111221222112212122211112221221111212111222212111111111111111111111111111", "positions_angstrom": [[2.121, 7.28, 5.38], [6.161, 8.889, 10.047], [10.264, 1.556, 8.115], [0.802, 9.338, 20.925], [2.691, 8.242, 7.87], [8.355, 8.876, 6.935], [4.831, 10.38, 6.264], [0.05, 10.174, 6.154], [7.209, 9.73, 12.889], [6.27, 8.581, 8.503], [0.687, 0.964, 6.892], [2.05, 6.866, 12.521], [8.329, 3.016, 11.799], [10.127, 7.461, 5.751], [2.242, 6.328, 11.011], [0.096, 8.623, 8.167], [5.405, 4.219, 6.53], [4.841, 5.179, 10.263], [1.073, 3.748, 7.72], [0.381, 2.865, 8.874], [3.674, 9.359, 5.686], [7.619, 2.769, 13.234], [3.021, 3.514, 5.857], [4.684, 0.032, 12.419], [0.8, 4.905, 5.396], [2.676, 3.291, 18.027], [3.801, 6.344, 10.655], [1.903, 8.362, 13.113], [0.868, 6.426, 5.964], [4.091, 3.747, 10.493], [1.425, 3.586, 6.145], [3.498, 0.993, 8.487], [4.831, 1.484, 5.79], [4.603, 10.494, 7.856], [6.557, 10.423, 10.543], [6.742, 6.724, 6.773], [9.913, 8.779, 6.705], [4.023, 2.496, 8.089], [3.435, 0.6, 10.07], [2.297, 2.576, 12.191], [4.857, 5.463, 15.337], [5.463, 1.556, 17.643], [6.857, 8.356, 7.017], [1.704, 2.472, 9.741], [1.762, 4.817, 10.803], [9.843, 3.677, 9.817], [7.1, 7.756, 10.707], [1.055, 6.288, 7.583], [2.525, 3.361, 10.828], [7.283, 6.404, 11.579], [1.317, 7.613, 8.473], [6.924, 8.437, 13.821], [0.813, 2.128, 5.742], [7.875, 8.652, 15.146], [2.126, 0.716, 7.634], [2.43, 9.457, 12.004], [10.423, 4.188, 12.504], [6.137, 9.443, 6.021], [6.402, 1.821, 12.654], [1.413, 7.321, 10.041], [3.716, 9.965, 11.176], [0.109, 4.119, 15.447], [2.504, 9.813, 19.004], [5.452, 5.758, 7.143], [6.318, 0.328, 12.109], [3.242, 7.932, 6.352], [4.287, 6.706, 6.537], [4.604, 8.789, 10.526], [4.372, 2.923, 6.546], [5.309, 5.519, 8.75], [9.356, 4.161, 11.304], [6.104, 5.336, 11.261], [0.185, 1.626, 20.35], [5.924, 3.435, 20.44], [2.538, 3.406, 22.599], [4.289, 4.82, 23.085], [4.198, 5.761, 19.183], [8.065, 5.691, 19.111], [4.288, 10.067, 23.098], [6.043, 5.932, 22.804], [6.117, 8.748, 20.482], [9.537, 3.402, 22.603], [0.788, 4.817, 23.085], [4.211, 7.288, 15.92], [4.544, 7.477, 20.186], [2.538, 0.68, 22.802], [9.396, 8.664, 20.394], [4.287, 8.693, 24.57], [2.659, 8.511, 20.514], [7.784, 3.444, 24.557], [0.691, 0.524, 18.862], [4.074, 3.808, 18.576], [9.539, 2.151, 24.186], [2.538, 8.654, 22.615], [4.285, 3.448, 24.555], [0.789, 10.066, 23.098], [4.266, 9.435, 16.485], [7.806, 9.796, 21.011], [9.986, 6.762, 19.596], [9.324, 3.027, 20.518], [5.875, 9.707, 18.704], [7.79, 4.818, 23.088], [0.788, 6.252, 24.615], [4.758, 1.862, 20.384], [4.289, 1.009, 24.615], [6.036, 3.408, 22.601], [6.036, 8.655, 22.615], [0.656, 4.59, 20.977], [7.807, 4.736, 20.938], [0.789, 1.008, 24.616], [0.791, 3.446, 24.555], [10.474, 1.802, 17.543], [2.539, 7.399, 24.194], [3.482, 1.727, 14.639], [7.794, 6.252, 24.618], [9.538, 0.675, 22.807], [6.04, 0.68, 22.804], [2.096, 6.573, 19.893], [6.162, 5.101, 18.888], [7.526, 3.221, 16.784], [9.73, 9.675, 18.798], [9.54, 5.93, 22.8], [9.537, 8.651, 22.613], [4.288, 6.253, 24.614], [9.73, 1.342, 15.817], [7.787, 10.065, 23.1], [6.039, 2.156, 24.185], [0.325, 6.896, 16.425], [6.34, 9.408, 16.732], [10.304, 9.976, 16.028], [6.045, 7.44, 16.736], [2.539, 2.156, 24.184], [4.279, 9.843, 20.917], [2.537, 5.932, 22.799], [7.593, 7.531, 19.811], [2.997, 4.277, 13.974], [1.158, 3.278, 13.681], [7.789, 1.006, 24.62], [9.54, 7.398, 24.194], [0.789, 8.693, 24.57], [6.04, 7.401, 24.196], [3.434, 6.624, 17.526], [7.784, 8.692, 24.571], [7.587, 2.307, 20.1], [4.45, 4.796, 20.985], [7.79, 0.539, 16.803], [6.723, 4.843, 15.656], [8.665, 5.643, 11.223], [1.565, 4.409, 18.431], [2.724, 3.461, 16.404], [2.528, 1.736, 18.423], [5.385, 8.491, 14.312], [4.226, 0.577, 19.092], [4.123, 10.29, 14.631], [2.821, 8.517, 14.468], [8.295, 1.938, 14.439], [5.552, 3.077, 15.414], [9.603, 4.358, 19.015], [7.199, 7.01, 13.104], [6.625, 1.806, 16.467], [3.824, 3.36, 15.1], [9.949, 8.312, 15.178], [9.854, 5.555, 15.944], [7.269, 4.236, 13.872], [5.892, 0.426, 15.253], [0.364, 8.618, 13.474], [8.328, 5.624, 16.949], [9.249, 6.262, 14.586], [0.732, 5.461, 19.579], [0.602, 1.608, 14.435]]}, "structure_after_r2SCAN": {"cell_angstrom": [10.5, 10.5, 30.0], "elements": "O Si O O O O Si O O O Si O O O Si O O Si O Si O Si O O O Si O Si Si O Si Si O O O O Si O O O O O Si O O O O O Si Si Si Si O O O O O O O O Si O O Si Si Si O O Si O Si O O Hf O Hf Hf Hf Hf O Hf O Hf Hf O O Hf O Hf O Hf O Hf O O Hf O O O Hf O Hf O O O O O O O O O O Hf O O O O O O O O O O O Hf Hf Hf O Hf O O Hf O O O O Hf O Hf O Hf O O O O O Zr O O O O O Zr Zr O O O O O V V Zr V O O O O O V O", "tags": "01010000100110100100010101110100001000111101111011010101101111101001001111221122122112121211222211111221222112212122211112221221111212111222212111111111111111111111111111", "positions_angstrom": [[2.121, 7.28, 5.38], [6.162, 8.838, 10.056], [10.264, 1.556, 8.115], [1.03, 9.515, 21.164], [2.691, 8.242, 7.87], [8.355, 8.876, 6.935], [4.831, 10.38, 6.264], [0.05, 10.174, 6.154], [7.196, 9.664, 12.872], [6.27, 8.581, 8.503], [0.687, 0.964, 6.892], [2.143, 6.849, 12.526], [8.605, 2.824, 11.938], [10.127, 7.461, 5.751], [2.257, 6.343, 10.998], [0.096, 8.623, 8.167], [5.405, 4.219, 6.53], [4.832, 5.167, 10.254], [1.073, 3.748, 7.72], [0.381, 2.865, 8.874], [3.674, 9.359, 5.686], [7.705, 2.657, 13.279], [3.021, 3.514, 5.857], [4.694, 0.042, 12.413], [0.8, 4.905, 5.396], [3.106, 3.345, 18.363], [3.803, 6.35, 10.599], [1.926, 8.343, 13.118], [0.868, 6.426, 5.964], [4.077, 3.74, 10.476], [1.425, 3.586, 6.145], [3.498, 0.993, 8.487], [4.831, 1.484, 5.79], [4.603, 10.494, 7.856], [6.581, 10.367, 10.534], [6.742, 6.724, 6.773], [9.913, 8.779, 6.705], [4.023, 2.496, 8.089], [3.437, 0.595, 10.07], [2.319, 2.663, 12.234], [5.19, 5.659, 15.294], [5.539, 1.414, 17.57], [6.857, 8.356, 7.017], [1.7, 2.468, 9.758], [1.76, 4.84, 10.764], [9.868, 3.66, 9.862], [7.071, 7.67, 10.7], [1.055, 6.288, 7.583], [2.514, 3.386, 10.83], [7.262, 6.336, 11.606], [1.317, 7.613, 8.473], [6.894, 8.398, 13.836], [0.813, 2.128, 5.742], [7.862, 8.632, 15.131], [2.126, 0.716, 7.634], [2.428, 9.441, 11.993], [10.509, 4.315, 12.564], [6.137, 9.443, 6.021], [6.502, 1.762, 12.618], [1.411, 7.34, 10.045], [3.719, 9.962, 11.183], [0.152, 4.069, 15.598], [2.751, 9.863, 19.202], [5.452, 5.758, 7.143], [6.334, 0.276, 12.094], [3.242, 7.932, 6.352], [4.287, 6.706, 6.537], [4.602, 8.779, 10.535], [4.372, 2.923, 6.546], [5.309, 5.519, 8.75], [9.425, 4.11, 11.383], [6.064, 5.292, 11.289], [0.356, 1.748, 20.455], [6.143, 3.578, 20.64], [2.768, 3.486, 22.852], [4.519, 4.9, 23.338], [4.256, 5.802, 19.468], [8.254, 5.812, 19.377], [4.518, 10.148, 23.351], [6.273, 6.012, 23.058], [6.326, 8.808, 20.72], [9.767, 3.482, 22.856], [1.018, 4.898, 23.338], [4.398, 7.29, 16.094], [4.744, 7.55, 20.381], [2.768, 0.76, 23.055], [9.626, 8.79, 20.632], [4.517, 8.774, 24.823], [2.874, 8.619, 20.768], [8.014, 3.525, 24.81], [0.958, 0.568, 19.058], [4.581, 3.796, 18.79], [9.769, 2.232, 24.44], [2.768, 8.734, 22.868], [4.515, 3.528, 24.809], [1.019, 10.146, 23.351], [4.338, 9.419, 16.544], [8.013, 9.881, 21.247], [10.211, 6.867, 19.921], [9.581, 3.177, 20.748], [6.041, 9.76, 18.912], [8.02, 4.898, 23.341], [1.018, 6.332, 24.869], [5.153, 1.891, 20.599], [4.519, 1.089, 24.868], [6.266, 3.488, 22.854], [6.266, 8.736, 22.868], [0.87, 4.709, 21.25], [8.12, 4.867, 21.181], [1.019, 1.088, 24.87], [1.021, 3.527, 24.808], [10.815, 1.609, 17.511], [2.769, 7.479, 24.447], [3.355, 1.592, 14.772], [8.024, 6.332, 24.871], [9.768, 0.755, 23.06], [6.27, 0.76, 23.057], [2.283, 6.753, 20.137], [6.349, 5.34, 19.286], [7.451, 3.296, 16.774], [9.995, 9.723, 18.998], [9.77, 6.01, 23.053], [9.767, 8.732, 22.866], [4.518, 6.333, 24.867], [9.835, 1.206, 15.892], [8.017, 10.146, 23.353], [6.269, 2.236, 24.438], [0.403, 6.859, 16.344], [6.381, 9.534, 16.924], [10.31, 9.817, 15.96], [6.192, 7.591, 16.895], [2.769, 2.237, 24.437], [4.51, 9.925, 21.159], [2.767, 6.012, 23.053], [7.83, 7.668, 19.991], [2.982, 4.22, 14.274], [1.17, 3.287, 13.741], [8.019, 1.087, 24.873], [9.77, 7.478, 24.447], [1.019, 8.774, 24.823], [6.27, 7.481, 24.449], [3.69, 6.538, 17.678], [8.014, 8.772, 24.824], [7.86, 2.555, 20.162], [4.591, 4.829, 21.239], [7.91, 0.596, 16.863], [6.942, 4.904, 15.515], [8.618, 5.528, 11.268], [2.169, 4.558, 18.91], [3.018, 3.381, 16.74], [2.789, 1.849, 18.842], [5.357, 8.439, 14.292], [4.469, 0.646, 19.351], [4.166, 10.21, 14.684], [2.791, 8.572, 14.484], [8.235, 1.899, 14.608], [5.55, 3.099, 15.328], [9.996, 4.505, 19.189], [7.232, 6.973, 13.12], [6.704, 1.81, 16.403], [3.832, 3.171, 15.253], [9.882, 8.193, 15.099], [9.902, 5.479, 16.174], [7.31, 4.157, 13.745], [5.955, 0.395, 15.248], [0.348, 8.469, 13.424], [8.501, 5.539, 17.27], [8.977, 6.052, 14.873], [0.93, 5.548, 19.839], [0.504, 1.61, 14.367]]}, "run_times": ["melt and quench of 2 cells with the learned potential PET-MAD, 64 runs (170 atoms): 2,926 to 6,431 s each on 4 vCPUs (AMD EPYC, Intel Xeon).", "r²SCAN relaxation, 128 runs (170 atoms): 110 to 1,240 s each on 16 vCPUs (AMD EPYC, Intel Xeon).", "HSE06 single point, 3 runs (170 atoms): 637 to 2,384 s each on 16 vCPUs (AMD EPYC, Intel Xeon)."]}